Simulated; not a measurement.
{"formula": "La2CuNiO6", "space_group": "R-3", "property": "magnetic ordering temperature, exchange couplings and magnons", "method": {"name": "r²SCAN linear response, with a classical Monte Carlo", "program": "The DFT code and UppASD 6.0.2"}, "notes": ["The spins are turned slightly, with all the electrons free to relax, and the energy is mapped on E = −Σ J e·e over pairs of unit vectors, so a positive J favours parallel spins.", "The response leaves out the U with which the crystal was relaxed.", "The Curie–Weiss temperature is much rougher than an ordering temperature, and can have the wrong sign where couplings compete.", "A coupling's neighbours are the number of such pairs that an atom of its first site has, on average.", "The remaining notes are on the crystal's structure and ground state.", "r²SCAN+U can choose the wrong magnetic order, or give one to a crystal that really has none."], "caution": "Some of these results are doubtful; see the notes after them.", "values": {"curie_temperature_K": 339, "mean_field_temperature_K": 454, "curie_weiss_temperature_K": 231, "model_keeps_the_order": true, "magnon_bandwidth_meV": 600, "mean_spins_with_what_they_induce_μB": {"Cu": 1.19, "Ni": 0.19}, "chief_couplings": [{"pair": "Cu–Ni", "distance_Å": 3.85, "neighbours": 6, "spins": "opposed", "J_meV": -13.6}, {"pair": "Cu–Ni", "distance_Å": 11.56, "neighbours": 6, "spins": "opposed", "J_meV": 1.5}, {"pair": "Cu–Ni", "distance_Å": 11.56, "neighbours": 6, "spins": "opposed", "J_meV": 0.0}, {"pair": "Ni–Ni", "distance_Å": 5.41, "neighbours": 6, "spins": "parallel", "J_meV": -0.8}, {"pair": "Ni–Ni", "distance_Å": 5.49, "neighbours": 6, "spins": "parallel", "J_meV": -0.9}, {"pair": "Ni–Ni", "distance_Å": 7.71, "neighbours": 6, "spins": "parallel", "J_meV": -1.6}, {"pair": "Cu–Cu", "distance_Å": 5.49, "neighbours": 6, "spins": "parallel", "J_meV": 1.6}, {"pair": "Cu–Cu", "distance_Å": 7.71, "neighbours": 6, "spins": "parallel", "J_meV": 12.9}]}, "structure": {"cell": {"a": 5.492, "c": 13.134}, "sites": [["La", "6c", 0, 0, 0.2504], ["Cu", "3a", 0, 0, 0], ["Ni", "3b", 0, 0, 0.5], ["O", "18f", -0.0078, 0.4422, 0.7511]], "relaxed_in": "r²SCAN+U (U = 3 eV on Cu and 2.4 eV on Ni)", "starting_structure": "a calculated one from the Alexandria database"}, "ground_state": {"method": "r²SCAN+U", "program": "dft", "energy_above_hull_meV_per_atom": 23, "magnetic_order": "ferrimagnetic"}, "notes_on_the_results": {"notes": ["An oxide or a halide without a gap is often a false metal, whose couplings can be far from the real crystal's.", "In this calculation it is a metal. The moment on O (0.10 μB) counts as induced, and not as a spin. Induced moments are by Hirshfeld's partitioning.", "All of one atom's couplings add up to: Cu +152, Ni +47.7 meV. In such a sum each counts as positive where it favours this order. The model fades them out between 12 and 24 Å, and each sum is of the faded ones, though the chief couplings are given whole. In the model, parallel spins lie 68 meV per spin above this order, with the structure held.", "In the model this order is stable against every small turn, so no spiral, canting or other order lies lower.", "Moments this small change their size as they turn, which the model leaves out, so the temperatures may be wrong by a factor of two or more. In a ferrimagnet the Curie–Weiss temperature describes only the susceptibility far above the transition, and says little about the transition itself.", "The magnons are from linear spin-wave theory without anisotropy, and the stiffness D of ħω = Dq² is 453 meV Å², the geometric mean of three principal values that run from 420 to 510. That is an exchange stiffness A of 1.6 pJ/m. But the long waves depend too much on distant couplings for that to be given as a value. The higher magnons would be broadened by the electrons' spin flips. The model holds these small moments at a fixed size, so its magnons may be far off.", "The response is on a k-mesh of 729 points, with a smearing of 0.1 eV.", "A metal's distant couplings converge slowly. In our test on 142 metals of up to 16 atoms, by the force theorem, a k-mesh 1.5 times as fine, with the couplings faded out by 36 Å, changed the mean-field temperature by a median 1%. It changed those stiffnesses and magnon speeds that we would give as values by a median 3%, and one in ten by over 14%, and it reversed the order's stability against small turns in 9 of the metals.", "The remaining notes are on the crystal's structure and ground state.", "The crystal comes out as a metal with its U, which suits insulators: a U favours moments, and an order of charges or orbitals that would open a gap can be missed."]}, "run_times": {"this_property": ["r²SCAN single point (10 atoms, 5×5×5 k-mesh, spin-polarised, light settings): 39 s on 4 vCPUs (AMD EPYC).", "r²SCAN single point with exchange couplings (10 atoms, 9×9×9 k-mesh, spin-polarised): 7.0 min on 8 vCPUs (Intel Xeon).", "UppASD, classical Heisenberg Monte Carlo temperature scan with the model's ground state and spin waves (2 spins and 1,020 couplings per cell, supercells of some thousands of spins): 14 min on 2 vCPUs (Intel Xeon).", "Together these used 86 vCPU-minutes."]}}